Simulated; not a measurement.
{"material": "amorphous Nd₀.₇Al₀.₃O₁.₅ on 4H-SiC", "family": "amorphous insulators on GaN and silicon carbide", "design": {"channel": "4H-SiC", "host": "Nd", "guest": "Al", "share": 0.3, "nitrogen": 0}, "what": "one periodic stack of amorphous Nd₀.₇Al₀.₃O₁.₅ and 4H-SiC(0001), with two interfaces", "formula": "Al12Nd28C120H24O72Si120", "method": "Quenched from the melt with the learned potential PET-MAD, and partly relaxed in r²SCAN (our DFT code) with the channel's inner planes held. The barriers use this stack's line-up, HSE06 edges for the channel, and dielectric-dependent PBE0 edges for the vibrating glass. The channel is two mirrored halves, whose backs are capped with hydrogen and face each other across a gap.", "check_against_measurements": {"summary": "Barriers for holes were compared with 18 photoemission values from three groups, mostly of simple oxides on GaN. A change of insulator within one group's values was 0.63 eV off, against 1.03 eV for predicting no change, but among the metal oxides alone it was hardly better than predicting no change. Barriers for electrons failed the same check (1.6 eV off, no better than no change), and oxynitrides, the interface's own dipole and the other properties are unchecked.", "properties": {"barrier for holes": {"bar": "missed, with an error in a change of 0.63 eV, where 0.5 was allowed and predicting no change gives 1.03", "least_change_taken_as_resolved": "0.65 eV"}}, "failed": {"barrier for electrons": "an error in a change of 1.63 eV, against a bar of 0.50 and 1.60 for predicting no change"}}, "known_limit": "Against 12 measured cases on GaN and SiC, ten of this method's conduction edges were within about 0.8 eV, as often high as low. MgO's was about 3 eV too low, and that of an oxide of Al and Ti 1.5 eV too high. So a change in the barrier for electrons between insulators was no better than predicting none. Where our DFT code holds a lanthanide's 4f shell in the core, it uses pslibrary's PAW files with an added f projector. That projector was set by agreement with VASP, so a repeat in VASP isn't wholly independent.", "caveats": ["The learned potential treated Nd as La. DFT has Nd with its 4f shell in the core, so the edges leave out any 4f levels.", "By our own rule, a cell is partly crystallised if its cations' strongest Bragg peak is over half a perfect crystal's. Glassy ones have 0.15 to 0.4 of it, and some lie between.", "The hybrid's gaps of these glasses can miss those of real films by about 2 eV either way. Silica's is 9.9 eV against a measured 8.9 (Afanas'ev and Stesmans, 2000), and MgO's barriers on GaN are 2.3 eV for holes and 0.1 for electrons, against a measured 1.2 and 2.8 (Supardan and colleagues, 2019)."], "quench_ps": 13.8, "partly_crystallised": false, "strongest_bragg_peak_of_the_cations": 0.272, "barriers_ev": {"electrons": 0.102, "holes": 2.48}, "r2scan_gap_at_one_k_point_ev": 1.615, "largest_force_left_ev_angstrom": 0.169, "structure_from_learned_potential": {"lattice_angstrom": [[9.228, 5.328, 0.0], [-9.228, 5.328, 0.0], [0.0, 0.0, 47.159]], "sites_fractional": [["Si", 0.9984, 0.4978, 0.581], ["Si", 0.1666, 0.8317, 0.5841], ["Si", 0.0005, 0.0048, 0.5834], ["Si", 0.169, 0.3412, 0.5801], ["Si", 0.3349, 0.668, 0.5791], ["Si", 0.3323, 0.1707, 0.5814], ["Si", 0.5025, 0.501, 0.5795], ["Si", 0.6658, 0.8337, 0.5805], ["Si", 0.5012, 0.0, 0.5823], ["Si", 0.6665, 0.3348, 0.5806], ["Si", 0.833, 0.6686, 0.5813], ["Si", 0.8357, 0.1734, 0.5824], ["C", 0.1659, 0.6667, 0.5685], ["C", 0.3326, 0.0002, 0.5695], ["C", 0.1652, 0.1693, 0.5683], ["C", 0.3371, 0.5031, 0.5664], ["C", 0.5011, 0.8358, 0.5672], ["C", 0.5006, 0.334, 0.5674], ["C", 0.6687, 0.6693, 0.5671], ["C", 0.8332, 0.0032, 0.5695], ["C", 0.6671, 0.1681, 0.5685], ["C", 0.8334, 0.5019, 0.5678], ["C", 0.0016, 0.8366, 0.5698], ["C", 0.9994, 0.3343, 0.567], ["Si", 0.1662, 0.6669, 0.528], ["Si", 0.3328, 0.9996, 0.5286], ["Si", 0.1659, 0.1665, 0.5281], ["Si", 0.3339, 0.5004, 0.527], ["Si", 0.5003, 0.834, 0.5274], ["Si", 0.5, 0.3332, 0.5275], ["Si", 0.6672, 0.6673, 0.5273], ["Si", 0.8336, 0.0009, 0.5284], ["Si", 0.6667, 0.1668, 0.5281], ["Si", 0.8333, 0.5003, 0.5277], ["Si", 0.0007, 0.8343, 0.5286], ["Si", 0.9994, 0.3331, 0.5275], ["C", 0.1667, 0.5, 0.5145], ["C", 0.3333, 0.8333, 0.5145], ["C", 0.1667, 1.0, 0.5145], ["C", 0.3333, 0.3333, 0.5145], ["C", 0.5, 0.6667, 0.5145], ["C", 0.5, 0.1667, 0.5145], ["C", 0.6667, 0.5, 0.5145], ["C", 0.8333, 0.8333, 0.5145], ["C", 0.6667, 1.0, 0.5145], ["C", 0.8333, 0.3333, 0.5145], ["C", 0.0, 0.6667, 0.5145], ["C", 0.0, 0.1667, 0.5145], ["Si", 0.1667, 0.5, 0.4743], ["Si", 0.3333, 0.8333, 0.4743], ["Si", 0.1667, 1.0, 0.4743], ["Si", 0.3333, 0.3333, 0.4743], ["Si", 0.5, 0.6667, 0.4743], ["Si", 0.5, 0.1667, 0.4743], ["Si", 0.6667, 0.5, 0.4743], ["Si", 0.8333, 0.8333, 0.4743], ["Si", 0.6667, 1.0, 0.4743], ["Si", 0.8333, 0.3333, 0.4743], ["Si", 0.0, 0.6667, 0.4743], ["Si", 0.0, 0.1667, 0.4743], ["C", 0.1667, 0.6667, 0.4609], ["C", 0.3333, 0.0, 0.4609], ["C", 0.1667, 0.1667, 0.4609], ["C", 0.3333, 0.5, 0.4609], ["C", 0.5, 0.8333, 0.4609], ["C", 0.5, 0.3333, 0.4609], ["C", 0.6667, 0.6667, 0.4609], ["C", 0.8333, 0.0, 0.4609], ["C", 0.6667, 0.1667, 0.4609], ["C", 0.8333, 0.5, 0.4609], ["C", 0.0, 0.8333, 0.4609], ["C", 0.0, 0.3333, 0.4609], ["Si", 0.1667, 0.6667, 0.4209], ["Si", 0.3333, 0.0, 0.4209], ["Si", 0.1667, 0.1667, 0.4209], ["Si", 0.3333, 0.5, 0.4209], ["Si", 0.5, 0.8333, 0.4209], ["Si", 0.5, 0.3333, 0.4209], ["Si", 0.6667, 0.6667, 0.4209], ["Si", 0.8333, 0.0, 0.4209], ["Si", 0.6667, 0.1667, 0.4209], ["Si", 0.8333, 0.5, 0.4209], ["Si", 0.0, 0.8333, 0.4209], ["Si", 0.0, 0.3333, 0.4209], ["C", 1.0, 0.5, 0.4077], ["C", 0.1667, 0.8333, 0.4077], ["C", 0.0, 0.0, 0.4077], ["C", 0.1667, 0.3333, 0.4077], ["C", 0.3333, 0.6667, 0.4077], ["C", 0.3333, 0.1667, 0.4077], ["C", 0.5, 0.5, 0.4077], ["C", 0.6667, 0.8333, 0.4077], ["C", 0.5, 1.0, 0.4077], ["C", 0.6667, 0.3333, 0.4077], ["C", 0.8333, 0.6667, 0.4077], ["C", 0.8333, 0.1667, 0.4077], ["Si", 1.0, 0.5, 0.3675], ["Si", 0.1667, 0.8333, 0.3675], ["Si", 0.0, 0.0, 0.3675], ["Si", 0.1667, 0.3333, 0.3675], ["Si", 0.3333, 0.6667, 0.3675], ["Si", 0.3333, 0.1667, 0.3675], ["Si", 0.5, 0.5, 0.3675], ["Si", 0.6667, 0.8333, 0.3675], ["Si", 0.5, 1.0, 0.3675], ["Si", 0.6667, 0.3333, 0.3675], ["Si", 0.8333, 0.6667, 0.3675], ["Si", 0.8333, 0.1667, 0.3675], ["C", 0.1667, 0.6667, 0.3542], ["C", 0.3333, 0.0, 0.3542], ["C", 0.1667, 0.1667, 0.3542], ["C", 0.3333, 0.5, 0.3542], ["C", 0.5, 0.8333, 0.3542], ["C", 0.5, 0.3333, 0.3542], ["C", 0.6667, 0.6667, 0.3542], ["C", 0.8333, 0.0, 0.3542], ["C", 0.6667, 0.1667, 0.3542], ["C", 0.8333, 0.5, 0.3542], ["C", 0.0, 0.8333, 0.3542], ["C", 0.0, 0.3333, 0.3542], ["H", 0.1667, 0.6667, 0.3315], ["H", 0.3333, 0.0, 0.3315], ["H", 0.1667, 0.1667, 0.3315], ["H", 0.3333, 0.5, 0.3315], ["H", 0.5, 0.8333, 0.3315], ["H", 0.5, 0.3333, 0.3315], ["H", 0.6667, 0.6667, 0.3315], ["H", 0.8333, 0.0, 0.3315], ["H", 0.6667, 0.1667, 0.3315], ["H", 0.8333, 0.5, 0.3315], ["H", 0.0, 0.8333, 0.3315], ["H", 0.0, 0.3333, 0.3315], ["Si", 0.0002, 0.4997, 0.0014], ["Si", 0.1656, 0.8291, 0.0], ["Si", 0.998, 0.9971, 0.9988], ["Si", 0.1661, 0.3339, 0.9995], ["Si", 0.3365, 0.6662, 0.002], ["Si", 0.3311, 0.167, 0.997], ["Si", 0.5002, 0.5018, 0.9998], ["Si", 0.6645, 0.8327, 0.0017], ["Si", 0.5, 0.9974, 0.9989], ["Si", 0.6646, 0.3344, 0.9992], ["Si", 0.8336, 0.6648, 0.0004], ["Si", 0.8353, 0.1641, 0.9995], ["C", 0.1679, 0.6656, 0.014], ["C", 0.3331, 0.0003, 0.0112], ["C", 0.1655, 0.1654, 0.0118], ["C", 0.3329, 0.4981, 0.0138], ["C", 0.4997, 0.8346, 0.0146], ["C", 0.497, 0.3318, 0.0123], ["C", 0.6678, 0.6664, 0.0134], ["C", 0.8338, 0.9984, 0.0135], ["C", 0.6663, 0.166, 0.0119], ["C", 0.8321, 0.4983, 0.0136], ["C", 0.0005, 0.8325, 0.0131], ["C", 0.9998, 0.3326, 0.0133], ["Si", 0.1668, 0.6667, 0.0538], ["Si", 0.3335, 0.0006, 0.0526], ["Si", 0.1668, 0.1664, 0.0526], ["Si", 0.3331, 0.4992, 0.0536], ["Si", 0.5, 0.8341, 0.054], ["Si", 0.4989, 0.3326, 0.0528], ["Si", 0.667, 0.6664, 0.0535], ["Si", 0.8339, 1.0, 0.0534], ["Si", 0.6665, 0.1664, 0.0527], ["Si", 0.8328, 0.4995, 0.0535], ["Si", 0.0001, 0.8335, 0.0533], ["Si", 1.0, 0.3331, 0.0534], ["C", 0.1667, 0.5, 0.0666], ["C", 0.3333, 0.8333, 0.0666], ["C", 0.1667, 1.0, 0.0666], ["C", 0.3333, 0.3333, 0.0666], ["C", 0.5, 0.6667, 0.0666], ["C", 0.5, 0.1667, 0.0666], ["C", 0.6667, 0.5, 0.0666], ["C", 0.8333, 0.8333, 0.0666], ["C", 0.6667, 1.0, 0.0666], ["C", 0.8333, 0.3333, 0.0666], ["C", 0.0, 0.6667, 0.0666], ["C", 0.0, 0.1667, 0.0666], ["Si", 0.1667, 0.5, 0.1068], ["Si", 0.3333, 0.8333, 0.1068], ["Si", 0.1667, 1.0, 0.1068], ["Si", 0.3333, 0.3333, 0.1068], ["Si", 0.5, 0.6667, 0.1068], ["Si", 0.5, 0.1667, 0.1068], ["Si", 0.6667, 0.5, 0.1068], ["Si", 0.8333, 0.8333, 0.1068], ["Si", 0.6667, 1.0, 0.1068], ["Si", 0.8333, 0.3333, 0.1068], ["Si", 0.0, 0.6667, 0.1068], ["Si", 0.0, 0.1667, 0.1068], ["C", 0.1667, 0.6667, 0.1202], ["C", 0.3333, 0.0, 0.1202], ["C", 0.1667, 0.1667, 0.1202], ["C", 0.3333, 0.5, 0.1202], ["C", 0.5, 0.8333, 0.1202], ["C", 0.5, 0.3333, 0.1202], ["C", 0.6667, 0.6667, 0.1202], ["C", 0.8333, 0.0, 0.1202], ["C", 0.6667, 0.1667, 0.1202], ["C", 0.8333, 0.5, 0.1202], ["C", 0.0, 0.8333, 0.1202], ["C", 0.0, 0.3333, 0.1202], ["Si", 0.1667, 0.6667, 0.1602], ["Si", 0.3333, 0.0, 0.1602], ["Si", 0.1667, 0.1667, 0.1602], ["Si", 0.3333, 0.5, 0.1602], ["Si", 0.5, 0.8333, 0.1602], ["Si", 0.5, 0.3333, 0.1602], ["Si", 0.6667, 0.6667, 0.1602], ["Si", 0.8333, 0.0, 0.1602], ["Si", 0.6667, 0.1667, 0.1602], ["Si", 0.8333, 0.5, 0.1602], ["Si", 0.0, 0.8333, 0.1602], ["Si", 0.0, 0.3333, 0.1602], ["C", 1.0, 0.5, 0.1734], ["C", 0.1667, 0.8333, 0.1734], ["C", 0.0, 0.0, 0.1734], ["C", 0.1667, 0.3333, 0.1734], ["C", 0.3333, 0.6667, 0.1734], ["C", 0.3333, 0.1667, 0.1734], ["C", 0.5, 0.5, 0.1734], ["C", 0.6667, 0.8333, 0.1734], ["C", 0.5, 1.0, 0.1734], ["C", 0.6667, 0.3333, 0.1734], ["C", 0.8333, 0.6667, 0.1734], ["C", 0.8333, 0.1667, 0.1734], ["Si", 1.0, 0.5, 0.2136], ["Si", 0.1667, 0.8333, 0.2136], ["Si", 0.0, 0.0, 0.2136], ["Si", 0.1667, 0.3333, 0.2136], ["Si", 0.3333, 0.6667, 0.2136], ["Si", 0.3333, 0.1667, 0.2136], ["Si", 0.5, 0.5, 0.2136], ["Si", 0.6667, 0.8333, 0.2136], ["Si", 0.5, 1.0, 0.2136], ["Si", 0.6667, 0.3333, 0.2136], ["Si", 0.8333, 0.6667, 0.2136], ["Si", 0.8333, 0.1667, 0.2136], ["C", 0.1667, 0.6667, 0.2269], ["C", 0.3333, 0.0, 0.2269], ["C", 0.1667, 0.1667, 0.2269], ["C", 0.3333, 0.5, 0.2269], ["C", 0.5, 0.8333, 0.2269], ["C", 0.5, 0.3333, 0.2269], ["C", 0.6667, 0.6667, 0.2269], ["C", 0.8333, 0.0, 0.2269], ["C", 0.6667, 0.1667, 0.2269], ["C", 0.8333, 0.5, 0.2269], ["C", 0.0, 0.8333, 0.2269], ["C", 0.0, 0.3333, 0.2269], ["H", 0.1667, 0.6667, 0.2496], ["H", 0.3333, 0.0, 0.2496], ["H", 0.1667, 0.1667, 0.2496], ["H", 0.3333, 0.5, 0.2496], ["H", 0.5, 0.8333, 0.2496], ["H", 0.5, 0.3333, 0.2496], ["H", 0.6667, 0.6667, 0.2496], ["H", 0.8333, 0.0, 0.2496], ["H", 0.6667, 0.1667, 0.2496], ["H", 0.8333, 0.5, 0.2496], ["H", 0.0, 0.8333, 0.2496], ["H", 0.0, 0.3333, 0.2496], ["O", 0.711, 0.9782, 0.7065], ["Nd", 0.1025, 0.917, 0.8605], ["O", 0.8407, 0.1893, 0.6174], ["Nd", 0.1784, 0.2435, 0.6507], ["O", 0.5469, 0.182, 0.9113], ["Nd", 0.1762, 0.6068, 0.6509], ["O", 0.2667, 0.1331, 0.8915], ["O", 0.3496, 0.6687, 0.6141], ["O", 0.8618, 0.7453, 0.7653], ["O", 0.5179, 0.7307, 0.8237], ["O", 0.3507, 0.9242, 0.8697], ["O", 0.1753, 0.7941, 0.7507], ["Nd", 0.8137, 0.8328, 0.7222], ["O", 0.2452, 0.6743, 0.7985], ["O", 0.996, 0.0108, 0.6185], ["O", 0.9762, 0.6574, 0.864], ["Nd", 0.1944, 0.5221, 0.9322], ["Nd", 0.467, 0.1363, 0.6474], ["O", 0.0054, 0.5141, 0.9664], ["O", 0.2423, 0.7736, 0.6901], ["O", 0.3535, 0.6731, 0.9674], ["Nd", 0.7291, 0.3884, 0.7004], ["O", 0.0294, 0.8436, 0.7054], ["O", 0.7505, 0.7509, 0.6726], ["O", 0.9201, 0.3614, 0.8103], ["Nd", 0.0068, 0.8487, 0.6527], ["O", 0.9489, 0.5219, 0.9163], ["O", 0.7146, 0.5861, 0.9039], ["Al", 0.8916, 0.6257, 0.8964], ["O", 0.9799, 0.8087, 0.8179], ["O", 0.0109, 0.7849, 0.9174], ["O", 0.2401, 0.0664, 0.6668], ["O", 0.6679, 0.3423, 0.616], ["Nd", 0.2599, 0.3126, 0.8567], ["Nd", 0.9601, 0.5083, 0.7667], ["Al", 0.5808, 0.593, 0.6807], ["O", 0.3251, 0.1654, 0.9614], ["O", 0.5048, 0.5126, 0.9655], ["O", 0.8221, 0.6611, 0.6163], ["Nd", 0.4795, 0.9155, 0.7147], ["O", 0.5855, 0.4428, 0.6648], ["Al", 0.8721, 0.342, 0.6423], ["Nd", 0.752, 0.6855, 0.8065], ["O", 0.9477, 0.2518, 0.9003], ["O", 0.1948, 0.1091, 0.8263], ["O", 0.9901, 0.4832, 0.6154], ["O", 0.7283, 0.4578, 0.7949], ["Nd", 0.5175, 0.1594, 0.8637], ["O", 0.9688, 0.5549, 0.7182], ["Nd", 0.7944, 0.8151, 0.9306], ["Nd", 0.5335, 0.2128, 0.7655], ["Nd", 0.2227, 0.0973, 0.7144], ["O", 0.0826, 0.3751, 0.7552], ["O", 0.4774, 0.1371, 0.7148], ["Nd", 0.7761, 0.2632, 0.9323], ["O", 0.4686, 0.9573, 0.7689], ["O", 0.3356, 0.1873, 0.6157], ["O", 0.1646, 0.3411, 0.9647], ["Al", 0.1038, 0.7356, 0.7149], ["O", 0.6088, 0.8514, 0.9158], ["O", 0.7234, 0.2121, 0.6668], ["O", 0.8453, 0.6639, 0.9654], ["O", 0.2643, 0.5613, 0.8555], ["Al", 0.3291, 0.6, 0.8192], ["O", 0.6618, 0.3421, 0.9645], ["O", 0.8449, 0.1615, 0.9653], ["O", 0.6493, 0.817, 0.6158], ["O", 0.7665, 0.3021, 0.7445], ["O", 0.1777, 0.368, 0.6138], ["Nd", 0.0029, 0.4536, 0.8604], ["O", 0.2196, 0.3134, 0.705], ["Al", 0.75, 0.3441, 0.8187], ["O", 0.3827, 0.7005, 0.7435], ["O", 0.6476, 0.8302, 0.9674], ["Al", 0.317, 0.7772, 0.7681], ["Al", 0.4979, 0.8238, 0.947], ["O", 0.8582, 0.5015, 0.658], ["Nd", 0.9641, 0.2297, 0.7132], ["O", 0.9914, 0.9905, 0.9639], ["Al", 0.4956, 0.656, 0.6285], ["Nd", 0.0462, 0.2291, 0.7953], ["Nd", 0.3122, 0.974, 0.9273], ["Al", 0.8821, 0.1087, 0.8735], ["O", 0.935, 0.9906, 0.8891], ["O", 0.29, 0.4264, 0.8082], ["O", 0.5968, 0.1717, 0.8136], ["Nd", 0.0858, 0.9463, 0.7804], ["O", 0.4502, 0.6285, 0.6644], ["O", 0.8452, 0.9803, 0.799], ["O", 0.023, 0.364, 0.6653], ["O", 0.6983, 0.0357, 0.8605], ["O", 0.1538, 0.8088, 0.9651], ["Nd", 0.4697, 0.7942, 0.8762], ["Al", 0.7171, 0.502, 0.6366], ["Nd", 0.1073, 0.1632, 0.9277], ["O", 0.9729, 0.0632, 0.6774], ["O", 0.343, 0.7707, 0.9201], ["Nd", 0.3435, 0.4605, 0.7432], ["O", 0.2955, 0.3992, 0.9081], ["O", 0.0187, 0.2276, 0.8483], ["Nd", 0.5111, 0.3897, 0.9292], ["O", 0.5774, 0.5677, 0.7176], ["O", 0.0077, 0.0595, 0.7438], ["O", 0.328, 0.2278, 0.7586], ["O", 0.7508, 0.3647, 0.8555], ["Al", 0.9939, 0.6623, 0.9478], ["O", 0.1608, 0.8156, 0.619], ["Nd", 0.7628, 0.9976, 0.6535], ["O", 0.4953, 0.9784, 0.9633], ["O", 0.5088, 0.9984, 0.6168], ["O", 0.5143, 0.5141, 0.6144], ["Nd", 0.6407, 0.9734, 0.8084]]}, "structure_after_r2scan": {"lattice_angstrom": [[9.228, 5.328, 0.0], [-9.228, 5.328, 0.0], [0.0, 0.0, 47.159]], "sites_fractional": [["Si", 0.9975, 0.494, 0.5806], ["Si", 0.1657, 0.8281, 0.5842], ["Si", 0.0008, 0.0021, 0.5833], ["Si", 0.1698, 0.3399, 0.5811], ["Si", 0.3352, 0.6665, 0.5795], ["Si", 0.3325, 0.1692, 0.5817], ["Si", 0.5023, 0.4996, 0.5797], ["Si", 0.6659, 0.8321, 0.5805], ["Si", 0.5006, 0.999, 0.5825], ["Si", 0.6672, 0.333, 0.5803], ["Si", 0.8336, 0.6663, 0.5812], ["Si", 0.8355, 0.1695, 0.582], ["C", 0.1658, 0.6641, 0.5687], ["C", 0.3319, 0.9984, 0.5698], ["C", 0.1655, 0.1681, 0.5687], ["C", 0.3367, 0.5016, 0.5667], ["C", 0.501, 0.8345, 0.5675], ["C", 0.5008, 0.3326, 0.5675], ["C", 0.6691, 0.6679, 0.5673], ["C", 0.8335, 0.0005, 0.5694], ["C", 0.6673, 0.1662, 0.5684], ["C", 0.8337, 0.5001, 0.5676], ["C", 0.0017, 0.8345, 0.5697], ["C", 1.0, 0.3315, 0.5671], ["Si", 0.1663, 0.6663, 0.5281], ["Si", 0.3326, 0.9992, 0.5288], ["Si", 0.166, 0.1665, 0.5283], ["Si", 0.3338, 0.5, 0.5273], ["Si", 0.5002, 0.8338, 0.5276], ["Si", 0.5, 0.333, 0.5276], ["Si", 0.6672, 0.667, 0.5275], ["Si", 0.8336, 0.0002, 0.5283], ["Si", 0.6667, 0.1664, 0.5281], ["Si", 0.8333, 0.5, 0.5277], ["Si", 0.0008, 0.834, 0.5287], ["Si", 0.9997, 0.3326, 0.5276], ["C", 0.1667, 0.5, 0.5145], ["C", 0.3333, 0.8333, 0.5145], ["C", 0.1667, 1.0, 0.5145], ["C", 0.3333, 0.3333, 0.5145], ["C", 0.5, 0.6667, 0.5145], ["C", 0.5, 0.1667, 0.5145], ["C", 0.6667, 0.5, 0.5145], ["C", 0.8333, 0.8333, 0.5145], ["C", 0.6667, 1.0, 0.5145], ["C", 0.8333, 0.3333, 0.5145], ["C", 0.0, 0.6667, 0.5145], ["C", 0.0, 0.1667, 0.5145], ["Si", 0.1667, 0.5, 0.4743], ["Si", 0.3333, 0.8333, 0.4743], ["Si", 0.1667, 1.0, 0.4743], ["Si", 0.3333, 0.3333, 0.4743], ["Si", 0.5, 0.6667, 0.4743], ["Si", 0.5, 0.1667, 0.4743], ["Si", 0.6667, 0.5, 0.4743], ["Si", 0.8333, 0.8333, 0.4743], ["Si", 0.6667, 1.0, 0.4743], ["Si", 0.8333, 0.3333, 0.4743], ["Si", 0.0, 0.6667, 0.4743], ["Si", 0.0, 0.1667, 0.4743], ["C", 0.1667, 0.6667, 0.4609], ["C", 0.3333, 0.0, 0.4609], ["C", 0.1667, 0.1667, 0.4609], ["C", 0.3333, 0.5, 0.4609], ["C", 0.5, 0.8333, 0.4609], ["C", 0.5, 0.3333, 0.4609], ["C", 0.6667, 0.6667, 0.4609], ["C", 0.8333, 0.0, 0.4609], ["C", 0.6667, 0.1667, 0.4609], ["C", 0.8333, 0.5, 0.4609], ["C", 0.0, 0.8333, 0.4609], ["C", 0.0, 0.3333, 0.4609], ["Si", 0.1667, 0.6667, 0.4209], ["Si", 0.3333, 0.0, 0.4209], ["Si", 0.1667, 0.1667, 0.4209], ["Si", 0.3333, 0.5, 0.4209], ["Si", 0.5, 0.8333, 0.4209], ["Si", 0.5, 0.3333, 0.4209], ["Si", 0.6667, 0.6667, 0.4209], ["Si", 0.8333, 0.0, 0.4209], ["Si", 0.6667, 0.1667, 0.4209], ["Si", 0.8333, 0.5, 0.4209], ["Si", 0.0, 0.8333, 0.4209], ["Si", 0.0, 0.3333, 0.4209], ["C", 1.0, 0.5, 0.4077], ["C", 0.1667, 0.8333, 0.4077], ["C", 0.0, 0.0, 0.4077], ["C", 0.1667, 0.3333, 0.4077], ["C", 0.3333, 0.6667, 0.4077], ["C", 0.3333, 0.1667, 0.4077], ["C", 0.5, 0.5, 0.4077], ["C", 0.6667, 0.8333, 0.4077], ["C", 0.5, 1.0, 0.4077], ["C", 0.6667, 0.3333, 0.4077], ["C", 0.8333, 0.6667, 0.4077], ["C", 0.8333, 0.1667, 0.4077], ["Si", 1.0, 0.5, 0.3675], ["Si", 0.1667, 0.8333, 0.3675], ["Si", 0.0, 0.0, 0.3675], ["Si", 0.1667, 0.3333, 0.3675], ["Si", 0.3333, 0.6667, 0.3675], ["Si", 0.3333, 0.1667, 0.3675], ["Si", 0.5, 0.5, 0.3675], ["Si", 0.6667, 0.8333, 0.3675], ["Si", 0.5, 1.0, 0.3675], ["Si", 0.6667, 0.3333, 0.3675], ["Si", 0.8333, 0.6667, 0.3675], ["Si", 0.8333, 0.1667, 0.3675], ["C", 0.1667, 0.6667, 0.3542], ["C", 0.3333, 0.0, 0.3542], ["C", 0.1667, 0.1667, 0.3542], ["C", 0.3333, 0.5, 0.3542], ["C", 0.5, 0.8333, 0.3542], ["C", 0.5, 0.3333, 0.3542], ["C", 0.6667, 0.6667, 0.3542], ["C", 0.8333, 0.0, 0.3542], ["C", 0.6667, 0.1667, 0.3542], ["C", 0.8333, 0.5, 0.3542], ["C", 0.0, 0.8333, 0.3542], ["C", 0.0, 0.3333, 0.3542], ["H", 0.1667, 0.6667, 0.3315], ["H", 0.3333, 0.0, 0.3315], ["H", 0.1667, 0.1667, 0.3315], ["H", 0.3333, 0.5, 0.3315], ["H", 0.5, 0.8333, 0.3315], ["H", 0.5, 0.3333, 0.3315], ["H", 0.6667, 0.6667, 0.3315], ["H", 0.8333, 0.0, 0.3315], ["H", 0.6667, 0.1667, 0.3315], ["H", 0.8333, 0.5, 0.3315], ["H", 0.0, 0.8333, 0.3315], ["H", 0.0, 0.3333, 0.3315], ["Si", 0.0001, 0.5019, 0.0007], ["Si", 0.1691, 0.8347, 0.0011], ["Si", 0.9955, 0.9955, 0.9985], ["Si", 0.1656, 0.3344, 0.9993], ["Si", 0.3359, 0.6657, 0.0018], ["Si", 0.3315, 0.1673, 0.9969], ["Si", 0.501, 0.5028, 0.9994], ["Si", 0.6651, 0.8338, 0.0012], ["Si", 0.5002, 0.997, 0.9983], ["Si", 0.6634, 0.3344, 0.9992], ["Si", 0.8328, 0.6663, 0.0016], ["Si", 0.8346, 0.1657, 0.9992], ["C", 0.168, 0.667, 0.0137], ["C", 0.3359, 0.0029, 0.0117], ["C", 0.1645, 0.165, 0.0113], ["C", 0.3328, 0.4981, 0.0135], ["C", 0.4997, 0.8343, 0.0142], ["C", 0.4967, 0.3326, 0.0123], ["C", 0.6672, 0.6677, 0.0136], ["C", 0.8333, 0.9996, 0.0132], ["C", 0.6657, 0.1661, 0.0116], ["C", 0.832, 0.4987, 0.0135], ["C", 0.0011, 0.8337, 0.0136], ["C", 0.9997, 0.3346, 0.0129], ["Si", 0.1667, 0.6664, 0.0537], ["Si", 0.3343, 0.0012, 0.0527], ["Si", 0.1664, 0.1662, 0.0524], ["Si", 0.3331, 0.499, 0.0534], ["Si", 0.5001, 0.834, 0.0537], ["Si", 0.4987, 0.3327, 0.0527], ["Si", 0.6667, 0.6666, 0.0535], ["Si", 0.8336, 0.0, 0.0532], ["Si", 0.6661, 0.1662, 0.0526], ["Si", 0.8328, 0.4992, 0.0535], ["Si", 0.0002, 0.8339, 0.0535], ["Si", 0.9999, 0.3336, 0.0531], ["C", 0.1667, 0.5, 0.0666], ["C", 0.3333, 0.8333, 0.0666], ["C", 0.1667, 1.0, 0.0666], ["C", 0.3333, 0.3333, 0.0666], ["C", 0.5, 0.6667, 0.0666], ["C", 0.5, 0.1667, 0.0666], ["C", 0.6667, 0.5, 0.0666], ["C", 0.8333, 0.8333, 0.0666], ["C", 0.6667, 1.0, 0.0666], ["C", 0.8333, 0.3333, 0.0666], ["C", 0.0, 0.6667, 0.0666], ["C", 0.0, 0.1667, 0.0666], ["Si", 0.1667, 0.5, 0.1068], ["Si", 0.3333, 0.8333, 0.1068], ["Si", 0.1667, 1.0, 0.1068], ["Si", 0.3333, 0.3333, 0.1068], ["Si", 0.5, 0.6667, 0.1068], ["Si", 0.5, 0.1667, 0.1068], ["Si", 0.6667, 0.5, 0.1068], ["Si", 0.8333, 0.8333, 0.1068], ["Si", 0.6667, 1.0, 0.1068], ["Si", 0.8333, 0.3333, 0.1068], ["Si", 0.0, 0.6667, 0.1068], ["Si", 0.0, 0.1667, 0.1068], ["C", 0.1667, 0.6667, 0.1202], ["C", 0.3333, 0.0, 0.1202], ["C", 0.1667, 0.1667, 0.1202], ["C", 0.3333, 0.5, 0.1202], ["C", 0.5, 0.8333, 0.1202], ["C", 0.5, 0.3333, 0.1202], ["C", 0.6667, 0.6667, 0.1202], ["C", 0.8333, 0.0, 0.1202], ["C", 0.6667, 0.1667, 0.1202], ["C", 0.8333, 0.5, 0.1202], ["C", 0.0, 0.8333, 0.1202], ["C", 0.0, 0.3333, 0.1202], ["Si", 0.1667, 0.6667, 0.1602], ["Si", 0.3333, 0.0, 0.1602], ["Si", 0.1667, 0.1667, 0.1602], ["Si", 0.3333, 0.5, 0.1602], ["Si", 0.5, 0.8333, 0.1602], ["Si", 0.5, 0.3333, 0.1602], ["Si", 0.6667, 0.6667, 0.1602], ["Si", 0.8333, 0.0, 0.1602], ["Si", 0.6667, 0.1667, 0.1602], ["Si", 0.8333, 0.5, 0.1602], ["Si", 0.0, 0.8333, 0.1602], ["Si", 0.0, 0.3333, 0.1602], ["C", 1.0, 0.5, 0.1734], ["C", 0.1667, 0.8333, 0.1734], ["C", 0.0, 0.0, 0.1734], ["C", 0.1667, 0.3333, 0.1734], ["C", 0.3333, 0.6667, 0.1734], ["C", 0.3333, 0.1667, 0.1734], ["C", 0.5, 0.5, 0.1734], ["C", 0.6667, 0.8333, 0.1734], ["C", 0.5, 1.0, 0.1734], ["C", 0.6667, 0.3333, 0.1734], ["C", 0.8333, 0.6667, 0.1734], ["C", 0.8333, 0.1667, 0.1734], ["Si", 1.0, 0.5, 0.2136], ["Si", 0.1667, 0.8333, 0.2136], ["Si", 0.0, 0.0, 0.2136], ["Si", 0.1667, 0.3333, 0.2136], ["Si", 0.3333, 0.6667, 0.2136], ["Si", 0.3333, 0.1667, 0.2136], ["Si", 0.5, 0.5, 0.2136], ["Si", 0.6667, 0.8333, 0.2136], ["Si", 0.5, 1.0, 0.2136], ["Si", 0.6667, 0.3333, 0.2136], ["Si", 0.8333, 0.6667, 0.2136], ["Si", 0.8333, 0.1667, 0.2136], ["C", 0.1667, 0.6667, 0.2269], ["C", 0.3333, 0.0, 0.2269], ["C", 0.1667, 0.1667, 0.2269], ["C", 0.3333, 0.5, 0.2269], ["C", 0.5, 0.8333, 0.2269], ["C", 0.5, 0.3333, 0.2269], ["C", 0.6667, 0.6667, 0.2269], ["C", 0.8333, 0.0, 0.2269], ["C", 0.6667, 0.1667, 0.2269], ["C", 0.8333, 0.5, 0.2269], ["C", 0.0, 0.8333, 0.2269], ["C", 0.0, 0.3333, 0.2269], ["H", 0.1667, 0.6667, 0.2496], ["H", 0.3333, 0.0, 0.2496], ["H", 0.1667, 0.1667, 0.2496], ["H", 0.3333, 0.5, 0.2496], ["H", 0.5, 0.8333, 0.2496], ["H", 0.5, 0.3333, 0.2496], ["H", 0.6667, 0.6667, 0.2496], ["H", 0.8333, 0.0, 0.2496], ["H", 0.6667, 0.1667, 0.2496], ["H", 0.8333, 0.5, 0.2496], ["H", 0.0, 0.8333, 0.2496], ["H", 0.0, 0.3333, 0.2496], ["O", 0.7105, 0.9536, 0.7038], ["Nd", 0.0794, 0.9058, 0.8626], ["O", 0.8396, 0.1783, 0.6172], ["Nd", 0.1715, 0.2222, 0.65], ["O", 0.5521, 0.1856, 0.9106], ["Nd", 0.1686, 0.5857, 0.6487], ["O", 0.2321, 0.1088, 0.896], ["O", 0.3501, 0.6671, 0.6147], ["O", 0.8011, 0.7443, 0.7675], ["O", 0.5322, 0.7201, 0.8251], ["O", 0.3514, 0.9297, 0.871], ["O", 0.1724, 0.7465, 0.7499], ["Nd", 0.8197, 0.8164, 0.7188], ["O", 0.2558, 0.6395, 0.7978], ["O", 0.9969, 0.0059, 0.6188], ["O", 0.9882, 0.6574, 0.8648], ["Nd", 0.1944, 0.5211, 0.9324], ["Nd", 0.4736, 0.1422, 0.6466], ["O", 0.0049, 0.523, 0.9649], ["O", 0.2386, 0.7383, 0.6891], ["O", 0.35, 0.6693, 0.9671], ["Nd", 0.7345, 0.3758, 0.6988], ["O", 0.041, 0.8323, 0.7045], ["O", 0.7626, 0.7319, 0.6704], ["O", 0.9419, 0.3732, 0.8101], ["Nd", 0.013, 0.8456, 0.6521], ["O", 0.9607, 0.4917, 0.9099], ["O", 0.7214, 0.5618, 0.9078], ["Al", 0.8987, 0.6089, 0.8972], ["O", 0.9051, 0.7885, 0.824], ["O", 0.009, 0.7667, 0.9185], ["O", 0.2471, 0.0583, 0.6668], ["O", 0.6715, 0.339, 0.6157], ["Nd", 0.2476, 0.292, 0.8614], ["Nd", 0.9676, 0.4822, 0.7627], ["Al", 0.5905, 0.5814, 0.6786], ["O", 0.3273, 0.1649, 0.9611], ["O", 0.509, 0.5146, 0.9651], ["O", 0.8273, 0.6573, 0.6163], ["Nd", 0.4735, 0.8748, 0.7127], ["O", 0.5909, 0.4267, 0.6636], ["Al", 0.8718, 0.328, 0.642], ["Nd", 0.7026, 0.6228, 0.8064], ["O", 0.9254, 0.2176, 0.9035], ["O", 0.1592, 0.0864, 0.8273], ["O", 0.9861, 0.4725, 0.6151], ["O", 0.7346, 0.434, 0.7892], ["Nd", 0.5558, 0.1439, 0.8636], ["O", 0.9517, 0.5445, 0.7172], ["Nd", 0.7837, 0.7929, 0.9308], ["Nd", 0.5448, 0.1798, 0.7616], ["Nd", 0.2296, 0.0784, 0.7143], ["O", 0.0953, 0.3612, 0.7539], ["O", 0.4668, 0.089, 0.715], ["Nd", 0.7815, 0.2767, 0.9333], ["O", 0.4758, 0.9278, 0.7691], ["O", 0.3347, 0.1847, 0.616], ["O", 0.1627, 0.3418, 0.9644], ["Al", 0.1048, 0.7152, 0.7139], ["O", 0.5876, 0.8069, 0.9151], ["O", 0.7198, 0.2007, 0.6658], ["O", 0.8465, 0.6696, 0.9666], ["O", 0.2658, 0.5592, 0.8572], ["Al", 0.3445, 0.587, 0.8221], ["O", 0.6589, 0.3414, 0.9646], ["O", 0.8443, 0.1672, 0.9649], ["O", 0.6502, 0.8169, 0.6161], ["O", 0.7778, 0.2751, 0.7404], ["O", 0.1795, 0.3656, 0.615], ["Nd", 0.0056, 0.4509, 0.861], ["O", 0.2212, 0.2891, 0.7015], ["Al", 0.7616, 0.3338, 0.8153], ["O", 0.3956, 0.6766, 0.7426], ["O", 0.6505, 0.8312, 0.9667], ["Al", 0.3223, 0.746, 0.7675], ["Al", 0.4944, 0.8155, 0.9467], ["O", 0.8674, 0.4928, 0.6582], ["Nd", 0.9662, 0.2009, 0.7138], ["O", 0.9824, 0.9808, 0.9635], ["Al", 0.497, 0.6549, 0.6286], ["Nd", 0.0766, 0.2634, 0.7993], ["Nd", 0.3189, 0.9786, 0.9265], ["Al", 0.8729, 0.0914, 0.8752], ["O", 0.9151, 0.9627, 0.8897], ["O", 0.3202, 0.4132, 0.8164], ["O", 0.6166, 0.1548, 0.8111], ["Nd", 0.0125, 0.9329, 0.7863], ["O", 0.4646, 0.6305, 0.665], ["O", 0.877, 0.0395, 0.7955], ["O", 0.019, 0.3434, 0.6653], ["O", 0.6898, 0.0218, 0.8606], ["O", 0.1635, 0.8262, 0.966], ["Nd", 0.453, 0.7849, 0.8768], ["Al", 0.7308, 0.4987, 0.6367], ["Nd", 0.0905, 0.1569, 0.9297], ["O", 0.9712, 0.0415, 0.676], ["O", 0.3364, 0.7685, 0.92], ["Nd", 0.3573, 0.4414, 0.7365], ["O", 0.2867, 0.3892, 0.9089], ["O", 0.0136, 0.2246, 0.8518], ["Nd", 0.5003, 0.375, 0.9308], ["O", 0.5911, 0.5545, 0.7151], ["O", 0.011, 0.036, 0.74], ["O", 0.3726, 0.2441, 0.7533], ["O", 0.7547, 0.3681, 0.8512], ["Al", 0.004, 0.6842, 0.9516], ["O", 0.1552, 0.8053, 0.619], ["Nd", 0.7666, 0.9918, 0.6524], ["O", 0.4936, 0.9745, 0.9627], ["O", 0.5063, 0.9991, 0.6171], ["O", 0.5132, 0.5133, 0.6145], ["Nd", 0.6501, 0.9579, 0.8067]]}, "definitions": "The barrier for holes is the channel's valence edge less the insulator's, and that for electrons is the insulator's conduction edge less the channel's. By our own rule, the glass's valence edge passes over one filled level for every 20 anions, which in oxides usually puts it 0.2 to 0.7 eV under the highest, and with nitrogen can put it further. Its conduction edge passes over up to as many empty levels that are spread over fewer than ten atoms.", "run_times": ["r²SCAN and HSE06 on the channel's crystal in our DFT code (8 atoms): 8 s on 16 vCPUs (Intel Xeon).", "melt, quench and vibrations of the glass with PET-MAD, 6 runs (100 atoms): 1,075 to 3,062 s each on 4 vCPUs (AMD EPYC, Intel Xeon).", "r²SCAN relaxation of the glass in our DFT code, 6 runs (100 atoms): 158 to 390 s each on 16 vCPUs (AMD EPYC, Intel Xeon).", "levels of the glass in our DFT code, once with HSE06 and twice with dielectric-dependent PBE0, 6 runs (100 atoms): 225 to 413 s each on 16 vCPUs (AMD EPYC, Intel Xeon).", "melt and quench of the insulator on the channel with PET-MAD, 10 runs (280 atoms): 734 to 1,767 s each on 16 vCPUs (AMD EPYC, Intel Xeon).", "r²SCAN relaxation of the stack in our DFT code, 10 runs (376 atoms): 254 to 969 s each on 16 vCPUs (AMD EPYC, Intel Xeon)."]}